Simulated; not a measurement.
{"formula": "C15H15ClO6", "space_group": "P2_1", "property": "effective masses", "method": {"name": "r²SCAN+rVV10 without spin–orbit coupling or phonons, as the bare bands' conductivity masses, averaged over each edge's carriers at 300 K", "program": "The DFT code and BoltzTraP2 26.3.1"}, "notes": ["A carrier's mass is the harmonic mean over directions.", "The distance to the next band is the least at one k-point, among the states within 0.1 eV of the edge.", "A density-of-states mass gives the effective density of states at 300 K, and can lie under the conductivity mass where a band isn't parabolic.", "Values are capped at 50 mₑ. A heavier mass is only rough, and the interpolation's noise can make it far too light.", "Coordinates of k are in the reciprocal axes of the conventional cell.", "The remaining notes are on the crystal's structure and ground state.", "In a crystal of molecules, the gap in r²SCAN+rVV10 was typically 35 to 45% narrower than by G₀W₀ in our tests."], "structure": {"cell": {"a": 9.197, "b": 8.451, "c": 9.262, "beta": 93.48}, "sites": [["C", "2a", 0.0247, 0, 0.2482], ["C", "2a", 0.0357, 0.1599, 0.9863], ["C", "2a", 0.0932, 0.6591, 0.9426], ["C", "2a", 0.0955, 0.5822, 0.8108], ["C", "2a", 0.1252, 0.4219, 0.3464], ["C", "2a", 0.1518, 0.0006, 0.1749], ["C", "2a", 0.1599, 0.0838, 0.0452], ["C", "2a", 0.2669, 0.1158, 0.698], ["C", "2a", 0.2883, 0.4152, 0.3746], ["C", "2a", 0.3044, 0.0929, 0.9772], ["C", "2a", 0.3105, 0.1935, 0.8406], ["C", "2a", 0.3334, 0.9245, 0.5307], ["C", "2a", 0.3689, 0.3161, 0.1549], ["C", "2a", 0.4258, 0.1728, 0.0764], ["C", "2a", 0.4681, 0.2478, 0.8451], ["H", "2a", 0.018, 0.9376, 0.3498], ["H", "2a", 0.0367, 0.2212, 0.8836], ["H", "2a", 0.0752, 0.3124, 0.3812], ["H", "2a", 0.0817, 0.5201, 0.4072], ["H", "2a", 0.0957, 0.4418, 0.2319], ["H", "2a", 0.1903, 0.7162, 0.9893], ["H", "2a", 0.2232, 0.8777, 0.514], ["H", "2a", 0.2465, 0.9366, 0.2194], ["H", "2a", 0.2453, 0.3008, 0.8487], ["H", "2a", 0.3188, 0.3858, 0.4866], ["H", "2a", 0.3412, 0.5249, 0.3444], ["H", "2a", 0.3526, 0.0143, 0.4496], ["H", "2a", 0.344, 0.9738, 0.9548], ["H", "2a", 0.413, 0.8301, 0.5275], ["H", "2a", 0.481, 0.0897, 0.1506], ["O", "2a", 0.169, 0.1613, 0.6153], ["O", "2a", 0.3432, 0.4402, 0.0935], ["O", "2a", 0.3537, -0.0066, 0.6731], ["O", "2a", 0.3511, 0.2863, 0.2932], ["O", "2a", 0.4665, 0.8016, 0.2522], ["O", "2a", 0.4704, 0.7309, 0.0203], ["Cl", "2a", 0.2526, 0.5897, 0.7152]], "relaxed_in": "r²SCAN+rVV10", "starting_structure": "a measured one from the Crystallography Open Database"}, "values": {"electron_mass_mₑ": 10, "electron_masses_by_direction_mₑ": {"at 4° from a": 6.9, "along b": 10, "at 4° from the normal to the ab plane": 17}, "electron_density_of_states_mass_mₑ": 6.4, "effective_density_of_conduction_states_at_300_K_per_cm3": 4e+20, "conduction_bottom_at": "zone-boundary point k = (0.5, 0, −0.5)", "distance_to_the_next_conduction_band_eV": 0.0, "hole_mass_mₑ": 16, "hole_masses_by_direction_mₑ": {"along b": 6.0, "at 5° from a": "over 50", "at 5° from the normal to the ab plane": "over 50"}, "hole_density_of_states_mass_mₑ": 9.9, "effective_density_of_valence_states_at_300_K_per_cm3": 7.8e+20, "valence_top_at": "zone-boundary point k = (0.5, 0, 0)", "distance_to_the_next_valence_band_eV": 0.0}, "ground_state": {"method": "r²SCAN+rVV10", "program": "dft", "energy_above_hull_meV_per_atom": 226, "magnetic_order": "none"}, "notes_on_the_results": {"notes": ["Holes, whose edge lies at the zone-boundary point k = (0.5, 0, 0): 6.05 mₑ along b, 75 at 5° from a and 220 at 5° from the normal to the ab plane, with a harmonic mean of 16.4. Their density-of-states mass, with all bands and valleys, is 9.90 mₑ. At the edge's own wavevector, the next band lies 0.20 eV lower. Among the states within 0.1 eV of the edge, that vertical distance falls to zero."], "on_the_method": {"known_error": "We have no test on crystals of molecules or on bands as narrow as its electrons' and holes', whose masses depend strongly on the functional, and whose real carriers often hop as small polarons."}}, "run_times": {"this_property": ["r²SCAN+rVV10 single point with band energies, 6 runs (74 atoms, 3×3×3 k-mesh): from 13 s (bands at 1 k-point) to 3.2 min (bands at 320 k-points) on 16 vCPUs, summing to 9.7 min.", "BoltzTraP2, band interpolation and Boltzmann transport (74 atoms, 8 bands, 189 irreducible k-points): 3 s on 4 vCPUs (AMD EPYC).", "Together these used 2.6 vCPU-hours."]}}